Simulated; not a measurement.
{"formula": "Ag2IrO5", "space_group": "C2/c", "property": "plasma frequency and Fermi velocity", "method": {"name": "r²SCAN", "program": "The DFT code and BoltzTraP2 26.3.1", "known_error": "In our tests on 28 metals, its plasma frequencies missed the measured ones by 13% in the median and were mostly too high, most of all in the magnets Fe and FeSn, at 1.7 and 2.6 times the measured."}, "notes": ["BoltzTraP2 interpolated the bands from 896 irreducible k-points. The sums over the Fermi surface are at 300 K, without spin–orbit coupling. The plasma frequency is Drude's, unscreened. All electrons are taken to have one mean free path λ, which isn't calculated. Correlations that make electrons heavier are left out."], "caution": "The crystal's structure or ground state is in some doubt; see the notes after the results.", "values": {"plasma_frequency_eV": 2.55, "rms_fermi_velocity_1e5_m_per_s": 2.72, "resistivity_times_mean_free_path_1e-16_ohm_m2": 22.5, "lowest_plasma_frequency_eV": 1.02, "highest_plasma_frequency_eV": 3.2, "resistivity_times_mean_free_path_along_best_axis_1e-16_ohm_m2": 14.8, "resistivity_times_mean_free_path_along_worst_axis_1e-16_ohm_m2": 107}, "structure": {"cell": {"a": 10.816, "b": 5.222, "c": 7.288, "beta": 109.47}, "sites": [["Ag", "8f", 0.1473, 0.4922, 0.317], ["Ir", "4a", 0, 0, 0], ["O", "4e", 0, 0.1002, 0.25], ["O", "8f", 0.1243, 0.27, 0.04], ["O", "8f", 0.1405, 0.2345, 0.5901]], "relaxed_in": "r²SCAN", "starting_structure": "a calculated one from the Alexandria database"}, "ground_state": {"method": "r²SCAN", "program": "dft", "energy_above_hull_meV_per_atom": 69, "magnetic_order": "none"}, "notes_on_the_results": {"notes": ["The plasma frequency is 3.20 eV along b, 2.88 along c and 1.02 normal to the bc plane, with a root mean square of 2.55. On their own k-mesh, these sums have 0.41 states per eV and atom at the Fermi level.", "The resistivity times λ is 14.8 × 10⁻¹⁶ Ω m² along b, 17.7 along c and 107 normal to the bc plane, with a harmonic mean of 22.5.", "The remaining notes are on the crystal's structure and ground state.", "By the formula's charges, there are holes on its Ag or its anions, which r²SCAN may spread too far. So the real crystal may have moments or a gap, as most other salts with such holes do in our calculations."]}, "run_times": {"this_property": ["r²SCAN single point with band energies, 5 runs (16 atoms, 240 k-points): from 11 s (bands at 115 k-points) to 28 s (bands at 896 k-points) on 16 vCPUs, summing to 1.8 min.", "BoltzTraP2, band interpolation and Boltzmann transport, 3 runs (16 atoms, 8 bands): from 4 s (115 irreducible k-points) to 5 s (896 irreducible k-points) on 4 vCPUs (AMD EPYC), summing to 13 s.", "Together these used 29 vCPU-minutes."]}}